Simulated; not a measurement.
{"film": "amorphous In–Al–Zn oxide (In:Al:Zn = 3:1:2)", "defect": "one added H", "series": "Added H atoms in amorphous In–Al–Zn oxide (In:Al:Zn = 3:1:2), from site to site", "method": "Plane-wave PAW DFT in our DFT code, at the one k-point (¼, ¼, ¼) and at the film's own fixed lattice. r²SCAN found the structures, with the middle of a smooth cutoff at 330 eV in the searches and then at 540 eV. HSE06, DD-PBE0 and HISS are single points at those structures, at 510 eV. DD-PBE0 has 1/ε∞ = 0.274 of exact exchange, by the film's calculated ε∞, and HISS is a double range-separated hybrid. An even number of electrons was relaxed without spin, and then tested for a lower magnetic state in r²SCAN, but in the hybrids only at saddles with a narrow gap. \"HSE06, relaxed\" is no single point, but has each structure converged again in HSE06. At each charge DFT relaxed starting structures about the site, and for a full shell that stayed there a learned potential proposed more. The lowest form at the site was taken, which needn't be the lowest in the cell. Where hops were searched, it then settled, step by step, into any lower minimum that it reaches with its electrons kept, either over less than 0.2 eV or, if that minimum is no hop away, by a way no higher than its lowest hop. Values are for the settled form unless they say otherwise. H was searched throughout one sphere, of radius 3.5 Å about an O, so its forms lie at different places. At +1 it's a hydroxyl. At −1 it was searched as H⁻ on metal, and separately as a hydroxyl beside two electrons that metals trap within 4.2 Å of the H, and a level takes the lower of those in each method unless it says otherwise. That second search mostly began by drawing two metals together as the O between them made way, or by making room for a lone pair on any Sn, Sb or Ge. It had no learned potential, hops or settling, so how fast its form arises is unknown, and charge 0 wasn't started from it. A formation energy has the Fermi level at the conduction edge, counts O from ½O₂ and H from ½H₂ at rest, and has Kumagai and Oba's correction for a charge's images. A level (q/q′) is the Fermi level at which those charges tie. Levels are counted from the same method's conduction edge in the perfect cell, with its atoms at rest, so a negative one is in the gap and a positive one in the band. That edge is at Γ, from a 2×2×2 mesh. Electrons that spread over more than a quarter of the atoms are the band's, and give no value. Atoms' shares and charges, lengths and harmonic wavenumbers are r²SCAN's. A free energy adds the ideal gas and three modes for each atom that comes or goes, and no other change in the film's vibrations or edges. To see whether the glass itself had relaxed, each full shell's form was undone, with any missing O put back in the best of up to 25 holes. A form one hop away wasn't, and may include such a gain. It's the end of one of the lowest few hops, and others may end lower. A metal counts as bonded to O and to H within 2.65 and 2.45 Å for In, 2.35 and 2.2 Å for Al and 2.5 and 2.25 Å for Zn. A bond to O is broken or made if it passes that by 0.15 Å on both sides. Coordinates are in Å from the O, the vacant site, the H or the middle of two H.", "film's_making": "The film is modelled by 6 cubic and periodic cells of 154 atoms, with no surface and no hydrogen of their own. They're fully oxidised (In at +3, Al at +3, Zn at +2), so no cation dopes them, and they have no carriers. A learned potential cooled each from a melt, at 30 K/ps from 1,900 to 700 K, at no pressure. Its cations began mixed at random, and cells so small can't show whether they would separate. r²SCAN relaxed the cells to zero pressure, though a cube keeps a shear stress, mostly of 1 to 2 GPa, and aged them: it put a vacancy (neutral, and +2) or a proton at each O, or a hydride beside each metal atom, relaxed, undid that and relaxed again, and kept forms that were over 0.04 eV lower with no O–O or metal–metal bond. A wider search can still find lower ones. A sputtered or ALD film isn't made so, and its structure may differ.", "known_errors": "A random sample of defects was repeated, across some tens of amorphous oxides of In or Sn with various other cations. At the same structures, 34 r²SCAN levels differed in VASP by 0.03 eV, and 70 formation energies by 0.05 (root mean squares; 2 and 4% of the gap). From each method's conduction edge, 136 levels lay on average 0.53 eV higher in r²SCAN than in the RPA with G₀W₀'s edge, and 0.38 higher in HSE06 (20 and 14% of G₀W₀'s gap). DD-PBE0's and HISS's differed from the RPA's by 2 and 4% of it (root mean squares), though their gaps are 19 and 23% wider. None of those was a one-electron level, or that of a hydroxyl's own search. At 16 sites in ten oxides with other cations than In, Ga and Zn, about 50% more starts were added to r²SCAN's search for a hydroxyl at −1. Fourteen kept their energy within 0.05 eV. One came out 0.09 eV higher, and one 0.74 lower, which lowers its level by about a third of r²SCAN's gap. The following tests are of the same methods in amorphous In–Ga–Zn oxides. At 34 sites r²SCAN's search was repeated with twice the effort and another seed. Of their 60 forms, 49 kept their energy within 0.05 eV. Seven came out lower, by up to 0.4 eV (about 30% of r²SCAN's gap), and four higher, by up to 0.75. Forms in five compositions were relaxed again in cells eight times as large, in r²SCAN at the lower cutoff and with no new search. Some bare vacancies then gave their electrons to the band, and fell by 0.4 to 1.5 eV (30% of r²SCAN's gap or more), so the small cell can hold forms that a film wouldn't. They were all three neutral ones whose filled level lay within 0.3 eV of the conduction edge, three of 13 from there to 0.7, and seven of nine at +1 within 0.6, but none of 13 deeper forms. With electrons kept at the defect, 39 levels moved by 0.05 eV (root mean square; 4% of that gap), and 81 formation energies by 0.06, but 20 others, in which more than five atoms move over 0.5 Å, by 0.18 (15%). Those tests were made before the hydroxyl was searched at −1. With about twice the starts its energy stayed within 0.05 eV at 17 of 24 sites, fell at six, by up to 0.3 eV (about 25% of r²SCAN's gap), and rose at one, by 0.4. A site then also starts from the whole cell's other minima, which lowered about one in eight, by a median of 0.3 eV and up to 1.2. Others may be missed by as much. In cells eight times as large, 20 forms with two electrons trapped beside one H were relaxed again too. Five of the nine whose filled level lay over r²SCAN's conduction edge or within 0.3 eV of it gave them to the band, but none of 11 deeper ones. With their electrons kept, their levels moved by 0.05 eV (root mean square; 3% of r²SCAN's gap). With the hydroxyl, 13 r²SCAN levels differed in VASP by 0.02 eV (2% of the gap), and 11 lay on average 0.57 eV over the RPA's, HSE06's 0.36 over, DD-PBE0's 0.04 under and HISS's 0.06 over (19, 12, 1 and 2% of G₀W₀'s gap). The correction for images puts its whole charge at the H, which by a model of two point charges lowers its level by about 0.02 eV.", "lab_check": "Nothing that this method gives for defects in this film has been checked against measurements. Against six measured amorphous oxides with Sn or Mg, HSE06's gaps were on average 31% too narrow, and HISS's and DD-PBE0's 12 and 15% off (root mean squares). What follows is of the same method in oxides of In, Ga and Zn alone. We found no measured thermodynamic level or formation energy of this defect in an amorphous film, so those and their trends with composition are unchecked. r²SCAN and HSE06 make H a shallow donor in crystalline ZnO, In₂O₃ and β-Ga₂O₃, as H or muonium is observed to be, while DD-PBE0 and HISS put its (+1/−1) level 0.3 eV under β-Ga₂O₃'s conduction edge. In dense amorphous InGaZnO₄ each method makes the lowest H⁺ stabler than the lowest H⁻ up to the conduction edge, in all eight cells, and in HSE06 no neutral atom was stable at any of 58 sites, as measured carriers and muons imply. A hydroxyl beside two trapped electrons, which was searched after that check, is stabler than the cell's lowest H⁺ at the edge in one of them in DD-PBE0 and HISS, and in none in r²SCAN or HSE06. With no bar set, H⁻'s filled level there (at the 50 or so sites where it stood out from the valence band) was on average 27% shallower in HSE06 than a measured state that grows with H but may be OH's, and 3 to 6% deeper in HISS and DD-PBE0. Five of hydrogen's harmonic wavenumbers in crystalline ZnO and In₂O₃ were 5.3% from measured ones in r²SCAN (root mean square, with the stretches' anharmonicity taken out), which just misses our bar of 5%. HSE06's gap of amorphous InGaZnO₄ is 21% under measured ones, and DD-PBE0's and HISS's are 8 to 9% over.", "cell": {"atoms": "In33 Al11 Zn22 O88", "side_Å": 12.41, "film's_density_g/cm³": 5.88}, "site": "cell 6, site 90, an O that was chosen at random, apart from its cell's others", "cell's_gap_eV": {"r²SCAN": 1.39, "HSE06": 2.46, "DD-PBE0": 3.39, "HISS": 3.39, "HSE06, relaxed": 2.51}, "calculated_static_permittivity_in_the_correction": 13.8, "charges": [{"charge": "+1", "starting_structures": "57, of which 17 went to another place or bonding", "hydrogen_is": "a hydroxyl", "hydrogen": [{"nearest_O_Å": 0.995, "next_O_Å": 1.73, "between_those_O_Å": 2.7, "nearest_O's_metals": "Zn at 2.04 Å (4 O), In at 2.22 Å (7 O), In at 2.34 Å (6 O)", "Bader_charge_e": 0.6}], "from_the_chosen_site_Å": 3.41, "film's_change": {"furthest_move": "O by 0.84 Å", "move_over_0.5_Å": "1 O, 1 Zn and 1 In", "bonds_broken": "1 In–O and 1 Zn–O", "bonds_made": "1 In–O and 1 Zn–O"}, "atoms_within_3.5_Å_xyz": "H 0.00 0.00 0.00; O 0.15 0.97 -0.16; O -0.29 -1.55 0.72; Zn -1.01 1.37 1.48; Zn -1.46 -1.76 -0.74; O 1.45 -1.01 -1.78; In 2.43 0.49 -0.41; O -1.42 -0.46 -2.28; In -0.85 1.68 -2.01; In 1.34 -2.56 -0.26; O 2.52 -1.20 0.87; O 0.04 0.43 3.01; O -2.84 1.00 0.85; In -0.55 -1.69 2.78; O 2.50 1.54 1.65", "H's_wavenumbers_cm⁻¹": [3148, 1133, 946], "formation_energy_eV": {"r²SCAN": -0.94, "HSE06": -0.76, "DD-PBE0": -0.37, "HISS": -0.37, "HSE06, relaxed": -0.71}, "of_which_the_images'_correction_in_r²SCAN_eV": 0.09, "to_add_for_a_free_energy_eV": {"for its H, against 0.05 bar of H₂": {"100 °C": 0.44}}}, {"charge": "0", "searched_without": "any start from the hydroxyl beside trapped electrons, which with one electron may be a form too, and the lowest", "starting_structures": "2, of which 2 gave electrons to the conduction band", "no_form": "r²SCAN found none here, and the hybrids weren't tried."}, {"charge": "−1", "searched_as": "H⁻ on metal", "starting_structures": "44, of which 10 went to another place or bonding and 15 gave electrons to the conduction band", "hydrogen_is": "H on metal", "hydrogen": [{"nearest_O_Å": 2.312, "its_metals": "In at 1.82 Å (5 O), In at 1.90 Å (5 O)", "Bader_charge_e": -0.46}], "from_the_chosen_site_Å": 1.98, "film's_change": {"furthest_move": "O by 0.34 Å"}, "atoms_within_3.5_Å_xyz": "H 0.00 0.00 0.00; In 1.52 0.78 0.62; In -1.84 -0.47 0.02; O -0.68 -2.21 0.06; O 1.87 0.78 -1.53; O -1.94 1.08 -1.35; Zn 1.29 -2.27 0.18; O 0.24 2.51 0.80; O -1.69 -0.02 2.16; O 2.56 -1.07 1.00; O 1.04 0.51 2.79; Zn 1.42 -0.75 -2.58; In -0.77 2.82 -1.04; Zn -1.32 1.91 2.12; O -0.60 -0.92 -3.04; O 1.41 -2.49 -1.77; Al -1.53 0.63 -3.03", "H's_wavenumbers_cm⁻¹": [1806, 712, 669], "highest_filled_Kohn–Sham_level_with_over_8%_on_H,_where_near_or_over_the_valence_edge_eV": {"r²SCAN": -0.92, "HSE06": -1.76, "DD-PBE0": -2.65, "HISS": -2.56, "HSE06, relaxed": -1.82}, "formation_energy_eV": {"r²SCAN": 1.53, "HSE06": 1.37, "DD-PBE0": 0.97, "HISS": 0.99, "HSE06, relaxed": 1.33}, "of_which_the_images'_correction_in_r²SCAN_eV": 0.11, "to_add_for_a_free_energy_eV": {"for its H, against 0.05 bar of H₂": {"100 °C": 0.31, "250 °C": 0.43}}}, {"charge": "−1", "searched_as": "a hydroxyl beside two trapped electrons", "starting_structures": "94, of which 65 gave electrons to the conduction band, 9 went to another place or bonding and 3 trapped their charge elsewhere in the film. The structure given was relaxed from a minimum of another search in this cell", "hydrogen_is": "a hydroxyl", "hydrogen": [{"nearest_O_Å": 0.985, "next_O_Å": 1.83, "between_those_O_Å": 2.81, "nearest_O's_metals": "Zn at 2.08 Å (4 O), In at 2.20 Å (5 O), In at 2.36 Å (6 O)", "Bader_charge_e": 0.58}], "trapped_electrons": {"of_the_highest_filled_level": "In with 4 O has 18% (and gains 0.62 e), Zn with 3 O has 17% (and gains 0.44 e)", "closest_of_those_metals": "In–Zn at 2.52 Å, against 3.19 in the perfect film"}, "from_the_chosen_site_Å": 3.04, "film's_change": {"furthest_move": "O by 1.85 Å", "move_over_0.5_Å": "4 O, 2 Zn and 3 In", "bonds_broken": "5 In–O and 3 Zn–O", "bonds_made": "4 In–O and 3 Zn–O"}, "atoms_within_3.5_Å_xyz": "H 0.00 0.00 0.00; O 0.98 -0.13 -0.03; O -1.77 0.44 -0.05; Zn 1.20 -1.63 -1.45; Al -1.77 -0.07 -1.79; In 1.43 0.18 2.10; In 1.32 1.42 -1.78; O -0.90 -1.66 -1.86; O -0.07 1.59 2.25; In -2.29 -1.07 1.27; In -1.14 2.55 0.71; O 0.62 2.80 -0.42; O -0.89 1.27 -2.48; O -0.82 -2.50 1.32; O 1.31 -0.44 -2.92; Zn 1.11 -2.95 1.40; O 1.12 -3.26 -0.52", "H's_wavenumbers_cm⁻¹": [3325, 1140, 864], "trapped_electrons'_Kohn–Sham_level_eV": {"r²SCAN": -0.26, "HSE06": -0.83, "DD-PBE0": -1.65, "HISS": -1.35, "HSE06, relaxed": -0.88}, "formation_energy_eV": {"r²SCAN": 0.65, "HSE06": 0.32, "DD-PBE0": -0.08, "HISS": -0.09, "HSE06, relaxed": 0.28}, "of_which_the_images'_correction_in_r²SCAN_eV": 0.07, "relaxed_at_+1,_in_r²SCAN_at_the_lower_cutoff": {"over_the_form_given_at_+1_eV": 0.47, "film's_furthest_atom_from_its_first_place_Å": 0.52}}], "level_(+1/−1)_from_the_conduction_edge_eV": {"r²SCAN": 0.8, "HSE06": 0.54, "DD-PBE0": 0.14, "HISS": 0.14, "HSE06, relaxed": 0.5}, "that_level_with_each_form_at_−1_eV": {"searched as H⁻ on metal": {"r²SCAN": 1.23, "HSE06": 1.06, "DD-PBE0": 0.67, "HISS": 0.68, "HSE06, relaxed": 1.02}, "searched as a hydroxyl beside two trapped electrons": {"r²SCAN": 0.8, "HSE06": 0.54, "DD-PBE0": 0.14, "HISS": 0.14, "HSE06, relaxed": 0.5}}, "stable_charge_at_the_conduction_edge,_before_any_hop": {"r²SCAN": "+1", "HSE06": "+1", "DD-PBE0": "+1", "HISS": "+1", "HSE06, relaxed": "+1"}, "those_methods_agree_on_it": true, "notes": ["In the second form at −1, in r²SCAN, the highest filled level lies over the conduction edge or within 0.3 eV of it, so in a larger cell the band may take its electrons."], "note_on_the_runs": "A run of rough relaxations has up to four, with the time of all and the steps of the longest.", "run_times": ["rough r²SCAN relaxations of a search, in our DFT code, 58 runs (154 to 155 atoms): 90 to 2,344 s each on 4 vCPUs (AMD EPYC, Intel Xeon).", "relaxations with a learned potential, and not DFT, 2 runs (155 atoms): 7 s each on one shared H100.", "r²SCAN relaxation and single point, in our DFT code, 6 runs (154 to 155 atoms): 152 to 501 s each on 8 vCPUs (AMD EPYC, Intel Xeon).", "single points in HSE06, DD-PBE0, HISS, with the search for lower states, in our DFT code, 4 runs (154 to 155 atoms): 35 to 62 s each on one H100.", "HSE06 relaxation and single point, in our DFT code, 4 runs (154 to 155 atoms): 24 to 47 s each on one H100.", "r²SCAN force constants by finite differences, in our DFT code, 3 runs (155 atoms): 190 to 847 s each on 8 vCPUs (AMD EPYC, Intel Xeon).", "the molecule H₂ in each method, in our DFT code (2 atoms): 158 s on 8 vCPUs (AMD EPYC).", "single points in r²SCAN, HSE06, DD-PBE0, HISS, with the search for lower states, in our DFT code (154 atoms): 101 s on one H100.", "single points in HSE06, with the search for lower states, in our DFT code (154 atoms): 36 s on one H100."]}